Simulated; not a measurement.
{"title": "On bare CaO(100), NbF₅ converts the oxide: one Ca atom leaves with F ligands, and the rest of the reagent stays", "sort": "conversion", "process": "A model of a step in thermal atomic layer etching. Materials and reagents are varied systematically, so this pair needn't be a known or workable etch.", "surface": "bare CaO(100). The reacting atom is one of the top Ca atoms, chosen for its low coordination. It starts with 5 O as neighbours.", "notation": "Each energy is that of its equation's right side less the left, so it's negative where energy is released. What isn't in square brackets is a gas.", "series": [{"series": "On oxides, NbF₅ converts the oxide: a metal atom leaves with F ligands, and the rest of the reagent stays", "what_changes": "the surface", "here": "bare CaO(100)"}, {"series": "On the (100) face of a rock-salt oxide, NbF₅ converts the oxide: a metal atom leaves with F ligands, and the rest of the reagent stays", "what_changes": "the compound", "here": "CaO"}, {"series": "On bare CaO(100), a reagent converts the oxide: one Ca atom leaves with F ligands, and the rest of the reagent stays", "what_changes": "the reagent", "here": "NbF₅"}], "method": {"slab": "The slab was cut from the crystal, at r²SCAN+rVV10's lattice, as a stoichiometric and nonpolar one whose ending the learned potential PET-MAD chose. Both its sides were relaxed in r²SCAN+rVV10 before its lowest atoms were held. For this record DFT relaxed all but the 24 held atoms of the slab's 96 (Ca₄₈O₄₈), in a periodic cell of 12.19 by 12.19 Å at 67° (1.37 nm²) that is 27.5 Å high.", "dft": "Plane-wave PAW DFT in our DFT code, with a cutoff of 570 eV (around which the plane waves fade out), the Γ point alone, Gaussian smearing of 0.02 eV and a dipole correction. Each gas is one molecule in a box, at the same cutoff. Structures were converged on r²SCAN+rVV10's own forces, to 0.03 eV/Å unless a doubt says otherwise, by our optimiser, in which a learned potential only chooses the next point. Each energy is then a single point with a search for lower electronic states, magnetic ones included. The values in HSE06-D3(BJ), rev-vdW-DF2, RPBE and ωB97M-V are such single points on r²SCAN+rVV10's structures, and not those methods' own minima or saddles. RPBE has no dispersion term, so can put a state that dispersion binds, as it does a large adsorbed molecule, far too high.", "search": "Each changed surface was searched with the potential PET-MAD-S 1.6, learned from r²SCAN without spin, with D3(BJ) added, in 480 relaxations from random starts, short hot dynamics, ligands placed anew and hops of anions. Only forms in which every ligand is whole and bonded to some metal atom or the new centre, and no other metal atom has moved by over 1.6 Å, were counted. Those counts include a deeper search, from new starts and with more moves of anions, for the surface with 1 Nb in place of its Ca atom, and 3 F adsorbed. Molecules' shapes and spins were searched with the learned potential OrbMol-v2. DFT relaxed the lowest one or few of each, and its own lowest is given. A lower form may exist."}, "known_errors": ["This sort of step hasn't been checked against measurements on surfaces.", "A search with twice the effort and another seed led DFT to a form of one of the changed surfaces over 0.1 eV lower in 11 of 46 repeated cases (by up to 1.33 eV). Those repeats were made without any deeper search. On halides, slabs with 1.5 to 2.1 times the atoms changed 12 cases' energies by 0.076 eV on average (2.1% of their mean size), and by at most 0.22. VASP, on the same structures and where it found the same total moments, changed 26 cases' energies by 0.035 eV on average (1.3% of their mean size), and by at most 0.18. A finer k-mesh changed 24 cases' energies by 0.007 eV on average (0.2% of their mean size), and by at most 0.08.", "With two or more ligands on the atom, one search alone can miss a far lower form. ", "Molecules and crystals passed our check of the changes between like cases, against measured or tabulated enthalpies, which include the vibrations that these energies lack. r²SCAN+rVV10's mean errors, with their shares of the enthalpies' mean size, were 0.17 eV (5%) for 19 sublimations of halides, 0.10 eV (9%) for 13 gaseous dimers and adducts, 0.31 eV (33%) for 9 gas reactions that each exchange two to four F for Cl (half of it from InF₃ alone) and 0.33 eV (35%) for 4 reactions that form gaseous acetylacetonates. In the first two groups its values mostly lie above the enthalpies. On r²SCAN+rVV10's structures the four shares were 4, 8, 50 and 52% in HSE06-D3(BJ); 11, 10, 39 and 46% in rev-vdW-DF2; 43, 42, 41 and 53% in RPBE; 4, 5, 35 and 24% in ωB97M-V.", "Energies are electronic ones, extrapolated to no smearing, with no zero-point, thermal or entropy terms and no spin–orbit coupling. They hold for this slab and coverage, and the slab's size wasn't varied for this case.", "These are differences between minima. No barrier was calculated, nor any decomposition of the ligands, and each gas is the one written molecule, though some would condense or form larger ones.", "A conversion counts from the free reagent and the bare surface, so it includes the binding of all that stays. The merely adsorbed reagent may lie far lower, so a negative value doesn't show that the oxide is etched."], "values": [{"quantity": "energy of the conversion", "definition": "[the starting surface] + NbF₅ → [the surface with 1 Nb in place of its Ca atom, and 3 F adsorbed] + CaF₂", "eV": {"r²SCAN+rVV10": -1.69, "HSE06-D3(BJ)": -1.85, "rev-vdW-DF2": -1.63, "RPBE": -1.59, "ωB97M-V": -1.74}, "agreement": "The 4 methods with dispersion agree on the sign, and span 0.22 eV, or 13% of r²SCAN+rVV10's value. RPBE, without dispersion, has the same sign as r²SCAN+rVV10."}], "states": {"about": "All of these are r²SCAN+rVV10's, unless a key names another method. An atom's number is its place in the cell, and a bonded neighbour is any atom within about 1.3 times the sum of the covalent radii. A slab's gap and edges are those of the whole thin slab at its k-points, surface states and underside included, so they aren't the material's own. Where a molecule has no bound empty level, its LUMO is a state of its box. The dipole is the whole cell's, and is positive where its positive end is on top. Numbers differ from state to state. Positions are those of the reacting atom, its ligands and their bonded neighbours, or of the atoms around a vacancy, with the vacuum along +z.", "each": [{"state": "the starting surface", "formula": "Ca₄₈O₄₈", "bonded_neighbours_Å": {"Ca41": "O55 2.35, O77 2.39, O81 2.39, O76 2.39, O79 2.39"}, "bonds_that_tie_it_to_the_surface_Å": {"Ca41": [2.35, 2.39, 2.39, 2.39, 2.39]}, "bader_charges_e": {"Ca41": 1.54}, "gap_eV": {"r²SCAN+rVV10": 3.33, "HSE06-D3(BJ)": 4.01}, "band_edges_from_the_vacuum_eV": {"r²SCAN+rVV10": {"highest_filled": -4.25, "lowest_empty": -0.92}, "HSE06-D3(BJ)": {"highest_filled": -4.85, "lowest_empty": -0.83}}, "dipole_e_Å": 0.01, "positions_Å": "Ca41 8.44 5.63 13.12; O55 8.44 5.63 10.77; O76 10.78 5.16 13.09; O77 8.91 7.97 13.09; O79 7.97 3.28 13.09; O81 6.09 6.09 13.09"}, {"state": "NbF₅", "formula": "NbF₅", "bonded_neighbours_Å": {"Nb1": "F4 1.84, F6 1.84, F5 1.84, F3 1.87, F2 1.87"}, "bader_charges_e": {"Nb1": 3.08, "F6": -0.6}}, {"state": "the surface with 1 Nb in place of its Ca atom, and 3 F adsorbed", "formula": "Ca₄₇NbO₄₈F₃", "other_starts_relaxed_by_dft_lie_higher_by_eV": [0.11, 0.18, 0.4], "bonded_neighbours_Å": {"Nb96": "F97 1.93, O78 1.94, O80 1.94, O75 2.08, O76 2.08, O54 2.11"}, "bonds_that_tie_it_to_the_surface_Å": {"Nb96": [1.94, 1.94, 2.08, 2.08, 2.11]}, "ligands'_bonds_to_metal_atoms_Å": ["F: F97–Nb96 1.93", "F: F98–Ca42 2.18, F98–Ca45 2.22", "F: F99–Ca44 2.18, F99–Ca45 2.22"], "bader_charges_e": {"Nb96": 2.85, "F97": -0.72, "F98": -0.85, "F99": -0.85, "sum over the ligands": -2.41}, "gap_eV": {"r²SCAN+rVV10": 3.4, "HSE06-D3(BJ)": 4.08}, "band_edges_from_the_vacuum_eV": {"r²SCAN+rVV10": {"highest_filled": -5.73, "lowest_empty": -2.33}, "HSE06-D3(BJ)": {"highest_filled": -6.42, "lowest_empty": -2.34}}, "dipole_e_Å": -1.1, "positions_Å": "Ca42 7.39 0.91 13.34; Ca44 3.68 6.47 13.34; Ca45 5.69 3.79 13.81; O54 8.49 5.66 10.90; O75 10.52 5.25 12.97; O76 8.89 7.70 12.97; O78 8.13 3.75 12.94; O80 6.59 6.07 12.94; Nb96 8.48 5.65 13.00; F97 8.57 5.71 14.93; F98 6.88 2.31 14.94; F99 4.77 5.47 14.94"}, {"state": "CaF₂", "formula": "CaF₂", "bonded_neighbours_Å": {"Ca1": "F3 1.98, F2 1.98"}, "bader_charges_e": {"Ca1": 1.65, "F2": -0.82, "F3": -0.82}, "homo_lumo_gap_eV": {"r²SCAN+rVV10": 5.87, "HSE06-D3(BJ)": 6.58}, "positions_Å": "Ca1 7.65 8.35 7.59; F2 8.31 9.45 9.10; F3 7.84 6.47 6.99"}]}, "run_times": ["r²SCAN+rVV10 relaxation in our DFT code, with the learned potential PET-MAD choosing the steps, 5 runs (96 to 99 atoms): 33 to 279 s each on 16 vCPUs (AMD EPYC, Intel Xeon).", "r²SCAN+rVV10 single point in our DFT code, with a search for lower electronic states, 5 runs (96 to 99 atoms): 51 to 167 s each on 16 vCPUs (AMD EPYC, AMD EPYC 9755, Intel Xeon 6975P-C).", "search for low forms with the learned potential PET-MAD and D3(BJ), 4 runs (97 to 99 atoms): 1,115 to 1,767 s each on 16 vCPUs (AMD EPYC, Intel Xeon).", "search for low forms with the learned potential PET-MAD and D3(BJ) (96 atoms): 1,881 s on 32 vCPUs (AMD EPYC).", "rev-vdW-DF2 single point in our DFT code, with a search for lower electronic states, 2 runs (96 to 99 atoms): 46 to 68 s each on 16 vCPUs (AMD EPYC, Intel Xeon 6975P-C).", "RPBE single point in our DFT code, with a search for lower electronic states, 2 runs (96 to 99 atoms): 28 to 50 s each on 16 vCPUs (AMD EPYC, Intel Xeon 6975P-C).", "HSE06-D3(BJ) single point in our DFT code, with a search for lower electronic states (96 atoms): 23 s on one H200.", "ωB97M-V single point in our DFT code, with a search for lower electronic states (96 atoms): 26 s on one H200.", "search for a molecule's low forms with the learned potential OrbMol-v2, 2 runs (3 to 6 atoms): 8 to 16 s each on 8 vCPUs (AMD EPYC).", "r²SCAN+rVV10 relaxation of a molecule in our DFT code, with the learned potential OrbMol-v2 choosing the steps, 2 runs (3 to 6 atoms): 16 to 17 s each on 16 vCPUs (AMD EPYC).", "r²SCAN+rVV10 single point of a molecule in our DFT code, with a search for lower electronic states, 2 runs (3 to 6 atoms): 32 to 39 s each on 8 vCPUs (AMD EPYC).", "rev-vdW-DF2 single point of a molecule in our DFT code, with a search for lower electronic states, 2 runs (3 to 6 atoms): 20 s each on 8 vCPUs (AMD EPYC).", "RPBE single point of a molecule in our DFT code, with a search for lower electronic states, 2 runs (3 to 6 atoms): 10 to 11 s each on 8 vCPUs (AMD EPYC).", "HSE06-D3(BJ) single point of a molecule in our DFT code, with a search for lower electronic states (6 atoms): 12 s on one H200.", "ωB97M-V single point of a molecule in our DFT code, with a search for lower electronic states (6 atoms): 12 s on one H200.", "HSE06-D3(BJ) single point in our DFT code, with a search for lower electronic states (99 atoms): 658 s on 16 vCPUs (Intel Xeon).", "ωB97M-V single point in our DFT code, with a search for lower electronic states (99 atoms): 1,828 s on 16 vCPUs (Intel Xeon).", "HSE06-D3(BJ) single point of a molecule in our DFT code, with a search for lower electronic states (3 atoms): 27 s on 8 vCPUs (AMD EPYC).", "ωB97M-V single point of a molecule in our DFT code, with a search for lower electronic states (3 atoms): 57 s on 8 vCPUs (AMD EPYC)."]}